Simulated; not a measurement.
{"formula": "CoIr7", "space_group": "Fm-3m", "property": "electric field gradients and quadrupole couplings", "method": {"name": "r²SCAN", "program": "dft", "known_error": "These runs use the DFT code's usual PAW data, as the ground state did."}, "notes": ["The gradients are for atoms at rest. Vzz is the tensor's principal value of largest size. A coupling is the size of eQVzz/h, for the isotope's tabulated quadrupole moment Q (Stone, IAEA, INDC(NDS)-0833, 2021). A site's number counts its element's sites in the structure's order.", "Spin–orbit coupling is left out, which can move the gradients at and beside Ir. In our tests it moved some heavy elements' by next to nothing, and Bi's in Bi₂Se₃ by over half.", "The gradients are those of the magnetic state, whose order, uneven filling of the orbitals or slight distortion can give a site a gradient or an asymmetry that the structure's symmetry forbids. Where it makes a site's atoms differ, the largest is given. An NQR line leaves out the hyperfine field of that order, which would split it.", "The remaining notes are on the crystal's structure and ground state.", "r²SCAN puts the magnetic metals Cr, Fe and Co too low in energy beside many of their compounds, so one that has been made can seem unstable, most of all where that element is among its competing phases.", "r²SCAN can give a metal moments that are too large, or that the real one lacks, and can choose the wrong order."], "caution": "Some of these results are doubtful; see the notes after them.", "values": {"sites": {"Co": {"Vzz_1e21_V_per_m2": 0.0}, "Ir1": {"Vzz_1e21_V_per_m2": 0.0}, "Ir2": {"Vzz_1e21_V_per_m2": 6.69, "asymmetry": 0.01, "Vzz_axis": "along ⟨110⟩ (towards a neighbouring Ir)", "isotope": "191Ir", "quadrupole_coupling_size_MHz": 132, "highest_NQR_line_MHz": 66.0}}}, "structure": {"cell": {"a": 7.643}, "sites": [["Co", "4a", 0, 0, 0], ["Ir", "4b", 0.5, 0.5, 0.5], ["Ir", "24d", 0, 0.25, 0.25]], "relaxed_in": "r²SCAN", "starting_structure": "a calculated one from the Alexandria database"}, "ground_state": {"method": "r²SCAN", "program": "dft", "energy_above_hull_meV_per_atom": 1, "magnetic_order": "ferromagnetic", "kind_of_order_is_decided_in_this_method": false}, "notes_on_the_results": {"notes": ["At Ir2, a coarser mesh of k-points changes the gradient by 5%.", "By Löwdin's projections in the DFT code, Ir2's d orbitals hold 7.89 electrons, and dxy + dx²−y² − (dxz + dyz)/2 − dz² is +0.12, with z along the axis of Vzz. These counts move charge from anions to cations, so they compare only between sites with like neighbours, and to about 0.03 electron. A positive imbalance makes Vzz more positive, but uneven p orbitals, which aren't counted, often outweigh it.", "The gradient at Ir2 is less sure than the known error says.", "The remaining notes are on the crystal's structure and ground state.", "The magnetic order is undecided, since the lowest states are too close to rank with confidence."]}, "run_times": {"this_property": ["r²SCAN single point with electric field gradients (8 atoms, 15×15×15 k-mesh, spin-polarised): 82 s on 4 vCPUs (Intel Xeon).", "r²SCAN single point with electric field gradients on a coarser k-mesh as a check (8 atoms, 12×12×12 k-mesh, spin-polarised): 2.3 min on 4 vCPUs (Intel Xeon).", "r²SCAN single point (8 atoms, 9×9×9 k-mesh, spin-polarised): 27 s on 4 vCPUs (AMD EPYC).", "Together these used 16 vCPU-minutes."]}}